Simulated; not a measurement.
{"property": "core-level binding energies and their shifts (XPS)", "surface": "α-quartz SiO₂(0001) with 9.7 geminal silanols per nm²", "species": "HNEt2 (diethylamine), after a reaction on the surface. It has become C4H12N (with H from the slab, with no bond to the surface). Within the slab 1 O–H bond opened.", "structure_from": "r²SCAN+rVV10 in our DFT code relaxed it, after a search with a learned potential. That search was for the whole adsorbate and met this product on the way, so other products may lie lower, and the barrier to it wasn't calculated. In that functional it lies at -0.98 eV from the clean slab and the free adsorbate.", "series": ["Core levels of the products of the adsorption of the secondary amines on α-quartz SiO₂(0001) with 9.7 geminal silanols per nm², changing the alkyl groups", "Core levels of the products of the adsorption of HNEt2 on hydroxylated SiO₂, changing its form and face"], "slab": "The slab was cut from the bulk crystal, with five planes of Si. Its lowest layers are held at the bulk's places, and their cut bonds are capped with OH. Its top was annealed with the learned potential PET-MAD-S 1.6, and r²SCAN+rVV10 then chose among several forms. Here its cell has 35 Si, 84 O, 39 H, 4 C and N in all, on 1.44 nm², which makes 0.70 of the added species per nm².", "definition": "A binding energy is the energy that takes one electron out of that atom's core shell, with the other electrons relaxed and the nuclei held, as in the main line of an X-ray photoelectron spectrum (XPS). It counts from the clean face's vacuum level, with the substrate's own lines held where they are on the clean face, as spectra are aligned in practice. A measured spectrum counts from the sample's Fermi level, and so lies several eV lower, so it's the distances between the lines here, the substrate's included, that compare with one. A shift is this line less the other, so that a positive one is a higher binding energy. Its initial-state part is the change in the depth of the shell's Kohn–Sham level without a hole, and its final-state part is the rest, which is negative where the hole is better screened. Satellites, multiplets and vibrations are left out.", "method": "Plane-wave PAW DFT in VASP 6.6.1, in r²SCAN, HSE06 and PBEsol, all on that one structure, with a cutoff of 450 eV, real-space projectors, Gaussian smearing of 0.05 eV, the Γ point, and the Coulomb kernel cut off across the vacuum. The PAW files are Si_GW, O, H, C and N_GW. Each energy is the difference of two self-consistent total energies, with and without the hole (ΔSCF). The hole is spherical and has no spin, and the rest of the core is frozen. The runs have no spin. The electron leaves the slab. Our own classical correction turns the thin slab, with a hole in every cell, into a thick solid with one hole. It treats the hole as a charge in a layered dielectric (after Komsa and Pasquarello, Phys. Rev. Lett. 110, 095505, 2013), whose permittivity is the slab's own answer to a field in r²SCAN. With a hole the bands' fillings are held, with few or no empty bands, so VASP's warnings of too few bands and of their order are expected. The energy is minimised until a step gains under 3 meV, or for at most 16 steps (twice, if those still gain over 30), in PBEsol from the ground state's orbitals, and then in each other functional from the last one's. That aims at the state which grows out of the ground state, though where the hole pulls an empty level down, electrons can drift into it. Charges are Bader's, from critic2, and count the hole's own. They're only a rough guide to a shift, since a hole makes its atom's basin swell, and the border between two atoms of one element moves easily. So a species' gain of Bader electrons overstates what the hole draws from the slab, most of all where its atom is bonded to the surface. A bond here is a distance within about 0.4 Å of the sum of two covalent radii.", "scale": "The calculation gives only differences, so each functional is made to match one measured line of each element, which no shift depends on: N 1s at 405.52 eV in NH3 gas (as given by Jana and Herbert, 2023); C 1s at 290.84 eV in CH4 gas (as given by Wang and Chong, 2025); O 1s at 539.9 eV in H2O gas (as given by Ozaki et al., 2016); Si 2p3/2 at 107.1 eV in SiH4 gas (our estimate from the 107.3 eV that Ozaki et al., 2016 give for Si 2p, which we take for the doublet's centre).", "known_errors": "Our lab check was on OH, water and small molecules on oxides, half of them on TiO₂. r²SCAN missed 14 measured shifts between two lines of one element in one sample by 0.30 eV on average, or 11% of their mean size (HSE06 by 0.31 eV and PBEsol by 0.29 eV), and by 1.1 at most, and had the right sign in 14 of the 14 of 0.2 eV or more. It missed 4 distances between lines of unlike elements by 0.34 eV on average, or 0.16% (HSE06 by 0.26 eV and PBEsol by 0.53 eV), and by 0.5 at most. That met our own marks. It had no case like this one, with such a species on this sort of substrate, so these values' errors may be larger. On the molecules by which we chose the PAW files, r²SCAN's shifts differed on average from those of all-electron PySCF, whose whole core relaxes, by 0.04 eV for N (1%; 8 molecules; 0.02 eV in the final-state part alone), 0.05 eV for C (1%; 10 molecules; 0.03 eV in the final-state part alone), 0.03 eV for O (2%; 8 molecules; 0.05 eV in the final-state part alone) and 0.18 eV for Si (7%; 6 molecules; 0.11 eV in the final-state part alone). In tests on a few insulators and semiconductors, a line moved by 0.03 eV on average and 0.16 at most with the holes twice as far apart, at the same coverage (21 holes, in PBEsol); by 0.03 eV on average and 0.10 at most with a thicker slab (9 holes, in PBEsol); by 0.01 eV on average and 0.08 at most with a finer k-mesh (15 holes, in PBEsol); by 0.03 eV on average and 0.13 at most with a cutoff of 600 eV and exact projectors (9 holes, in r²SCAN). Between our thin slabs of one compound, the distance of the substrate's own lines from each other varies by up to about 0.4 eV (0.7 in SrTiO₃). No shift of a surface species from a free molecule was checked against measurements, and such a one also has the error of the face's vacuum level. The lines are for this coverage, and include the field of the species in the other cells. In three PBEsol tests outside metals, a quarter of the coverage moved a line by 0.14 to 0.37 eV, or 14 to 27% of the species' change to the vacuum level. A line also depends on its structure: bonds 0.02 Å shorter moved one molecule's Hf 4f by 0.22 eV.", "substrate": {"about": "Its own lines are of a hole on one atom near the clean slab's middle, which is only 5 Å under its outermost atoms, moved by their initial-state shifts to the mean of that element's atoms there.", "binding_energy_eV": {"Si 2p3/2": {"r²SCAN": 108.69, "HSE06": 108.74, "PBEsol": 108.44}, "O 1s": {"r²SCAN": 538.0, "HSE06": 537.98, "PBEsol": 537.98}}, "electronic_permittivity_in_the_slab's_middle_in_r²SCAN": 2.4, "change_of_the_vacuum_level_from_the_clean_face's_in_r²SCAN_eV": -1.06}, "lines": [{"line": "N 1s", "atom": "N1", "which_is": "N in C4H12N (which has no bond to the surface), bonded to 2 H and 2 C", "atoms_like_it_with_itself": 1, "bond_lengths_ang": {"H": [1.02, 1.15], "C": [1.48, 1.48]}, "hydrogen_bonds": ["donated to O, 1.36 Å from the H", "donated to O, 2.05 Å from the H"], "height_over_the_clean_face's_outermost_heavy_atom_ang": 2.0, "binding_energy_eV": {"r²SCAN": 406.69, "HSE06": 406.79, "PBEsol": 406.7}, "shifts": [{"from": "free HNEt2's N bonded to H and 2 C", "eV": {"r²SCAN": 2.25, "HSE06": 2.32, "PBEsol": 2.16}, "initial-state_part_in_r²SCAN_eV": 3.15, "final-state_part_in_r²SCAN_eV": -0.9}], "in_r²SCAN": {"bader_charge_without_and_with_the_hole_e": [-1.18, -1.22], "species'_gain_of_bader_electrons_with_the_hole": 0.13, "correction_for_the_hole's_images_already_included_eV": 2.61}}, {"line": "C 1s", "atom": "C2", "which_is": "C in C4H12N (which has no bond to the surface), bonded to 2 H, N and C", "atoms_like_it_with_itself": 2, "bond_lengths_ang": {"H": [1.09, 1.09], "N": [1.48], "C": [1.51]}, "height_over_the_clean_face's_outermost_heavy_atom_ang": 2.7, "binding_energy_eV": {"r²SCAN": 292.45, "HSE06": 292.51, "PBEsol": 292.41}, "shifts": [{"from": "free HNEt2's C bonded to 2 H, N and C", "eV": {"r²SCAN": 1.2, "HSE06": 1.23, "PBEsol": 1.12}, "initial-state_part_in_r²SCAN_eV": 1.87, "final-state_part_in_r²SCAN_eV": -0.67}], "in_r²SCAN": {"bader_charge_without_and_with_the_hole_e": [0.29, -0.78], "species'_gain_of_bader_electrons_with_the_hole": 0.08, "correction_for_the_hole's_images_already_included_eV": 2.69}}, {"line": "C 1s", "atom": "C3", "which_is": "C in C4H12N (which has no bond to the surface), bonded to 3 H and C", "atoms_like_it_with_itself": 2, "bond_lengths_ang": {"H": [1.09, 1.09, 1.09], "C": [1.51]}, "height_over_the_clean_face's_outermost_heavy_atom_ang": 2.0, "binding_energy_eV": {"r²SCAN": 291.02, "HSE06": 291.04, "PBEsol": 290.97}, "shifts": [{"from": "free HNEt2's C bonded to 3 H and C", "eV": {"r²SCAN": 0.47, "HSE06": 0.49, "PBEsol": 0.39}, "initial-state_part_in_r²SCAN_eV": 1.28, "final-state_part_in_r²SCAN_eV": -0.81}], "in_r²SCAN": {"bader_charge_without_and_with_the_hole_e": [0.0, -1.13], "species'_gain_of_bader_electrons_with_the_hole": 0.07, "correction_for_the_hole's_images_already_included_eV": 2.62}}, {"line": "O 1s", "atom": "O4", "which_is": "surface O bonded to Si", "atoms_like_it_with_itself": 1, "bond_lengths_ang": {"Si": [1.59]}, "hydrogen_bonds": ["accepted from O, 1.49 Å from the H", "accepted from N, 1.36 Å from the H"], "height_over_the_clean_face's_outermost_heavy_atom_ang": 0.0, "binding_energy_eV": {"r²SCAN": 536.11, "HSE06": 536.03, "PBEsol": 536.2}, "shifts": [{"from": "the substrate's own line", "eV": {"r²SCAN": -1.9, "HSE06": -1.95, "PBEsol": -1.78}, "initial-state_part_in_r²SCAN_eV": -1.57, "final-state_part_in_r²SCAN_eV": -0.33}], "in_r²SCAN": {"bader_charge_without_and_with_the_hole_e": [-1.5, -0.84], "correction_for_the_hole's_images_already_included_eV": 2.41}}], "agreement_of_the_functionals": {"shifts_whose_sign_they_agree_on": 4, "shifts_whose_sign_they_disagree_on": 0, "their_mean_span": "0.13 eV, or 9% of the shifts' mean size"}, "clean_face's_top_atoms'_binding_energies_in_r²SCAN_eV": ["O bonded to H and Si, 0.3 Å deep: 538.32", "O bonded to 2 Si, 1.5 Å deep: 538.17", "O bonded to 2 Si, 2.3 Å deep: 538.12"], "structure": {"about": "In Å, with z along the outward normal. The atoms with lines are numbered, and the rest of the species and the slab's nearest atoms follow.", "cell_ang": [[12.878, 0.0, 0.0], [-6.439, 11.153, 0.0], [0.0, 0.0, 24.0]], "atoms": ["N1 0.00 0.00 0.00", "C2 0.54 -1.17 0.73", "C3 -0.74 2.34 0.03", "O4 1.54 0.40 -1.93", "H 0.65 0.14 -0.94", "C 0.06 1.28 0.75", "C 0.19 -2.45 0.02", "H -0.41 2.44 -1.00", "H -1.80 2.11 0.03", "H -0.60 3.31 0.52", "H 1.11 1.55 0.82", "H -0.32 1.11 1.76", "H -0.95 -0.18 -0.34", "H 0.15 -1.15 1.75", "H 1.62 -1.03 0.79", "H 0.67 -3.30 0.50", "H -0.89 -2.63 0.03", "H 0.52 -2.42 -1.02", "H 1.80 1.86 -2.10", "Si 2.27 -0.60 -2.92", "O -2.06 -0.33 -2.06", "H 2.57 -2.78 -2.11", "O 2.07 2.85 -2.18", "H -2.33 -1.27 -2.16", "H -0.55 4.82 -2.02", "O -0.24 -2.97 -3.45", "O 3.58 0.12 -3.56", "O -2.48 -3.00 -2.04", "H 1.24 -4.74 -2.03", "O -3.42 1.95 -2.07", "O 1.30 -1.03 -4.17", "O -1.18 1.71 -3.45", "O 2.96 -1.89 -2.18", "O 0.40 5.00 -1.98", "H -2.99 3.58 -2.12", "O 2.19 -4.55 -2.00", "Si 1.33 4.04 -2.95", "Si -1.49 -3.89 -3.01", "O -2.57 4.47 -2.23", "O -0.77 -5.12 -2.24", "Si -2.51 0.92 -2.97", "H -4.37 1.74 -2.05"]}, "run_times": ["the ground state of a slab in VASP, in PBEsol and then r²SCAN and then HSE06, with its answer to a field (163 atoms): 2,349 s on 16 vCPUs (AMD EPYC).", "a core hole of a slab in VASP, in PBEsol and then r²SCAN and then HSE06, 4 runs (163 atoms): 774 to 1,590 s each on 16 vCPUs (AMD EPYC, Intel Xeon)."]}